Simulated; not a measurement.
{"series": "surface segregation, as the crystal changes (dopant: Al; face: (110); cover: H)", "what_changes": "the crystal", "about": "These values are gathered from the members' own records, and the series may have further members that aren't given here. A pair of members is compared in the methods that have both. The methods disagree on it if two put it in opposite orders, each by more than any stated margin, and it's otherwise too close to tell if one is within that margin. Signs are counted likewise. A percentage is null where the mean size is within the margin. Agreement between methods doesn't show that they're right.", "quantities": [{"quantity": "the segregation energy from a deep layer to the lowest site in the outermost layer of the atoms that it replaces, with any cover left in place, in eV", "methods_and_checks": ["Plane-wave PAW DFT on slabs in the DFT code, with no zero-point terms. The structures were relaxed with r²SCAN+rVV10, and any other method is a single point on those. This sort of step missed our check against measurements. Against 6 measured segregation enthalpies on Si(001) and Ge(001), r²SCAN+rVV10 was off by 0.29 eV on average (53% of their mean size), and too low in 4. On the same structures the error was 0.30 eV (53%) in HSE06-D3(BJ), 0.26 eV (47%) in rev-vdW-DF2, 0.28 eV (51%) in RPBE. Of 9 differences over 0.3 eV between those cases, r²SCAN+rVV10 had the right sign in 8, and was off by 0.39 eV (72%) on average. The references are all one laboratory's, from growth that may not have reached equilibrium, and no compound was checked. RPBE has no dispersion term, so can put a state that dispersion binds, as it does a large adsorbed molecule, far too high. The methods' agreement is therefore also counted without it. "], "members": [{"member": "Ge", "r²SCAN+rVV10": 0.16, "HSE06-D3(BJ)": 0.2, "rev-vdW-DF2": 0.08, "RPBE": 0.12}, {"member": "diamond", "r²SCAN+rVV10": -3.58, "HSE06-D3(BJ)": -3.53, "rev-vdW-DF2": -3.51, "RPBE": -3.51}], "agreement": {"margin": 0.03, "all methods but RPBE": {"on_each_member's_sign": {"agree": 2, "disagree": 0}, "on_each_pair's_order": {"agree": 1, "disagree": 0}}, "all methods": {"on_each_member's_sign": {"agree": 2, "disagree": 0}, "on_each_pair's_order": {"agree": 1, "disagree": 0}}, "HSE06-D3(BJ) against r²SCAN+rVV10": {"on_each_member's_sign": {"agree": 2, "disagree": 0}, "on_each_pair's_order": {"agree": 1, "disagree": 0}, "mean_difference": 0.045, "mean_absolute_difference_as_percent_of_the_mean_size": 2.4, "mean_absolute_difference_in_changes_between_members_as_percent_of_their_mean_size": 0.3}, "rev-vdW-DF2 against r²SCAN+rVV10": {"on_each_member's_sign": {"agree": 2, "disagree": 0}, "on_each_pair's_order": {"agree": 1, "disagree": 0}, "mean_difference": -0.005, "mean_absolute_difference_as_percent_of_the_mean_size": 4.0, "mean_absolute_difference_in_changes_between_members_as_percent_of_their_mean_size": 4.0}, "RPBE against r²SCAN+rVV10": {"on_each_member's_sign": {"agree": 2, "disagree": 0}, "on_each_pair's_order": {"agree": 1, "disagree": 0}, "mean_difference": 0.015, "mean_absolute_difference_as_percent_of_the_mean_size": 2.9, "mean_absolute_difference_in_changes_between_members_as_percent_of_their_mean_size": 2.9}}}, {"quantity": "the segregation energy from a deep layer to the lowest site in the second outermost layer of the atoms that it replaces, with any cover left in place, in eV", "methods_and_checks": ["Plane-wave PAW DFT on slabs in the DFT code, with no zero-point terms. The structures were relaxed with r²SCAN+rVV10, and any other method is a single point on those. This sort of step missed our check against measurements. Against 6 measured segregation enthalpies on Si(001) and Ge(001), r²SCAN+rVV10 was off by 0.29 eV on average (53% of their mean size), and too low in 4. On the same structures the error was 0.30 eV (53%) in HSE06-D3(BJ), 0.26 eV (47%) in rev-vdW-DF2, 0.28 eV (51%) in RPBE. Of 9 differences over 0.3 eV between those cases, r²SCAN+rVV10 had the right sign in 8, and was off by 0.39 eV (72%) on average. The references are all one laboratory's, from growth that may not have reached equilibrium, and no compound was checked. RPBE has no dispersion term, so can put a state that dispersion binds, as it does a large adsorbed molecule, far too high. The methods' agreement is therefore also counted without it. "], "members": [{"member": "Ge", "r²SCAN+rVV10": 0.06, "HSE06-D3(BJ)": 0.07, "rev-vdW-DF2": 0.06, "RPBE": 0.06}, {"member": "diamond", "r²SCAN+rVV10": -1.51, "HSE06-D3(BJ)": -1.49, "rev-vdW-DF2": -1.43, "RPBE": -1.47}], "agreement": {"margin": 0.03, "all methods but RPBE": {"on_each_member's_sign": {"agree": 2, "disagree": 0}, "on_each_pair's_order": {"agree": 1, "disagree": 0}}, "all methods": {"on_each_member's_sign": {"agree": 2, "disagree": 0}, "on_each_pair's_order": {"agree": 1, "disagree": 0}}, "HSE06-D3(BJ) against r²SCAN+rVV10": {"on_each_member's_sign": {"agree": 2, "disagree": 0}, "on_each_pair's_order": {"agree": 1, "disagree": 0}, "mean_difference": 0.015, "mean_absolute_difference_as_percent_of_the_mean_size": 1.9, "mean_absolute_difference_in_changes_between_members_as_percent_of_their_mean_size": 0.6}, "rev-vdW-DF2 against r²SCAN+rVV10": {"on_each_member's_sign": {"agree": 2, "disagree": 0}, "on_each_pair's_order": {"agree": 1, "disagree": 0}, "mean_difference": 0.04, "mean_absolute_difference_as_percent_of_the_mean_size": 5.1, "mean_absolute_difference_in_changes_between_members_as_percent_of_their_mean_size": 5.1}, "RPBE against r²SCAN+rVV10": {"on_each_member's_sign": {"agree": 2, "disagree": 0}, "on_each_pair's_order": {"agree": 1, "disagree": 0}, "mean_difference": 0.02, "mean_absolute_difference_as_percent_of_the_mean_size": 2.5, "mean_absolute_difference_in_changes_between_members_as_percent_of_their_mean_size": 2.5}}}, {"quantity": "the segregation energy from a deep layer to a bare top site, whose covering atom goes to the gas as half a molecule, in eV", "methods_and_checks": ["Plane-wave PAW DFT on slabs in the DFT code, with no zero-point terms. The structures were relaxed with r²SCAN+rVV10, and any other method is a single point on those. This sort of step missed our check against measurements. Against 6 measured segregation enthalpies on Si(001) and Ge(001), r²SCAN+rVV10 was off by 0.29 eV on average (53% of their mean size), and too low in 4. On the same structures the error was 0.30 eV (53%) in HSE06-D3(BJ), 0.26 eV (47%) in rev-vdW-DF2, 0.28 eV (51%) in RPBE. Of 9 differences over 0.3 eV between those cases, r²SCAN+rVV10 had the right sign in 8, and was off by 0.39 eV (72%) on average. The references are all one laboratory's, from growth that may not have reached equilibrium, and no compound was checked. RPBE has no dispersion term, so can put a state that dispersion binds, as it does a large adsorbed molecule, far too high. The methods' agreement is therefore also counted without it. "], "members": [{"member": "Ge", "r²SCAN+rVV10": 0.2, "HSE06-D3(BJ)": 0.03, "rev-vdW-DF2": 0.27, "RPBE": 0.25}, {"member": "diamond", "r²SCAN+rVV10": -2.79, "HSE06-D3(BJ)": -2.92, "rev-vdW-DF2": -2.84, "RPBE": -2.84}], "agreement": {"margin": 0.03, "all methods but RPBE": {"on_each_member's_sign": {"agree": 1, "disagree": 0, "too_close_to_tell": 1}, "on_each_pair's_order": {"agree": 1, "disagree": 0}}, "all methods": {"on_each_member's_sign": {"agree": 1, "disagree": 0, "too_close_to_tell": 1}, "on_each_pair's_order": {"agree": 1, "disagree": 0}}, "HSE06-D3(BJ) against r²SCAN+rVV10": {"on_each_member's_sign": {"agree": 1, "disagree": 0, "too_close_to_tell": 1}, "on_each_pair's_order": {"agree": 1, "disagree": 0}, "mean_difference": -0.15, "mean_absolute_difference_as_percent_of_the_mean_size": 10.0, "mean_absolute_difference_in_changes_between_members_as_percent_of_their_mean_size": 1.3}, "rev-vdW-DF2 against r²SCAN+rVV10": {"on_each_member's_sign": {"agree": 2, "disagree": 0}, "on_each_pair's_order": {"agree": 1, "disagree": 0}, "mean_difference": 0.01, "mean_absolute_difference_as_percent_of_the_mean_size": 4.0, "mean_absolute_difference_in_changes_between_members_as_percent_of_their_mean_size": 4.0}, "RPBE against r²SCAN+rVV10": {"on_each_member's_sign": {"agree": 2, "disagree": 0}, "on_each_pair's_order": {"agree": 1, "disagree": 0}, "mean_difference": 0.0, "mean_absolute_difference_as_percent_of_the_mean_size": 3.3, "mean_absolute_difference_in_changes_between_members_as_percent_of_their_mean_size": 3.3}}}]}